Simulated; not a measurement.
{"property": "core-level binding energies and their shifts (XPS)", "surface": "bare monoclinic HfO₂(-111)", "species": "SiMe3(NHSiMe3) (hexamethyldisilazane), adsorbed whole. Its N is bonded to 1 Hf of the surface.", "structure_from": "r²SCAN+rVV10 in our DFT code relaxed it, after a search with a learned potential. It's the lowest structure found in which the adsorbate stays whole, but the search also met a lower product of a reaction. In that functional it lies at -1.50 eV from the clean slab and the free adsorbate.", "series": ["Core levels after adsorption of trimethylsilyl compounds, Me3SiX, on bare monoclinic HfO₂(-111), changing the group X", "Core levels after adsorption of SiMe3(NHSiMe3) on bare oxides, changing the oxide", "Core levels after adsorption of SiMe3(NHSiMe3) on monoclinic HfO₂(-111), changing how the surface is ended"], "slab": "The slab was cut from the bulk crystal, with 3 trilayers, of which the lowest is held. Its back is bare and relaxed. Here its cell has 72 O, 36 Hf, 2 Si, 6 C, 19 H and N in all, on 1.31 nm², which makes 0.76 of the added species per nm².", "definition": "A binding energy is the energy that takes one electron out of that atom's core shell, with the other electrons relaxed and the nuclei held, as in the main line of an X-ray photoelectron spectrum (XPS). It counts from the clean face's vacuum level, with the substrate's own lines held where they are on the clean face, as spectra are aligned in practice. A measured spectrum counts from the sample's Fermi level, and so lies several eV lower, so it's the distances between the lines here, the substrate's included, that compare with one. A shift is this line less the other, so that a positive one is a higher binding energy. Its initial-state part is the change in the depth of the shell's Kohn–Sham level without a hole, and its final-state part is the rest, which is negative where the hole is better screened. Satellites, multiplets and vibrations are left out.", "method": "Plane-wave PAW DFT in VASP 6.6.1, in r²SCAN, HSE06 and PBEsol, all on that one structure, with a cutoff of 450 eV, real-space projectors, Gaussian smearing of 0.05 eV, the Γ point, and the Coulomb kernel cut off across the vacuum. The PAW files are O, Hf_sv_GW, Si_GW, C, H and N_GW. Each energy is the difference of two self-consistent total energies, with and without the hole (ΔSCF). The hole is spherical and has no spin, and the rest of the core is frozen. The runs have no spin. The electron leaves the slab. Our own classical correction turns the thin slab, with a hole in every cell, into a thick solid with one hole. It treats the hole as a charge in a layered dielectric (after Komsa and Pasquarello, Phys. Rev. Lett. 110, 095505, 2013), whose permittivity is the slab's own answer to a field in r²SCAN. With a hole the bands' fillings are held, with few or no empty bands, so VASP's warnings of too few bands and of their order are expected. The energy is minimised until a step gains under 3 meV, or for at most 16 steps (twice, if those still gain over 30), in PBEsol from the ground state's orbitals, and then in each other functional from the last one's. That aims at the state which grows out of the ground state, though where the hole pulls an empty level down, electrons can drift into it. Charges are Bader's, from critic2, and count the hole's own. They're only a rough guide to a shift, since a hole makes its atom's basin swell, and the border between two atoms of one element moves easily. So a species' gain of Bader electrons overstates what the hole draws from the slab, most of all where its atom is bonded to the surface. A bond here is a distance within about 0.4 Å of the sum of two covalent radii.", "scale": "The calculation gives only differences, so each functional is made to match one measured line of each element, which no shift depends on: Si 2p3/2 at 107.1 eV in SiH4 gas (our estimate from the 107.3 eV that Ozaki et al., 2016 give for Si 2p, which we take for the doublet's centre); N 1s at 405.52 eV in NH3 gas (as given by Jana and Herbert, 2023); C 1s at 290.84 eV in CH4 gas (as given by Wang and Chong, 2025); Hf 4f7/2 at 14.2 eV from the Fermi level in hafnium (as given by the X-Ray Data Booklet), with HSE06 made to match r²SCAN on HfCl4 gas instead; O 1s at 539.9 eV in H2O gas (as given by Ozaki et al., 2016). ", "known_errors": "Our lab check was on OH, water and small molecules on oxides, half of them on TiO₂. r²SCAN missed 14 measured shifts between two lines of one element in one sample by 0.30 eV on average, or 11% of their mean size (HSE06 by 0.31 eV and PBEsol by 0.29 eV), and by 1.1 at most, and had the right sign in 14 of the 14 of 0.2 eV or more. It missed 4 distances between lines of unlike elements by 0.34 eV on average, or 0.16% (HSE06 by 0.26 eV and PBEsol by 0.53 eV), and by 0.5 at most. That met our own marks. It had no case like this one, with such a species on this sort of substrate, so these values' errors may be larger. A transition metal's own line in a compound is less sure: r²SCAN missed 6 measured shifts of Ti, Cr, Fe and Co between gases by 0.45 eV on average, or 18% (HSE06 by 0.30 eV). The scale of Hf is set in a metallic crystal, and carries over to other materials less well. On such scales r²SCAN's binding energies of gases were off from measurements by -0.1 to +0.1 eV for Sn, -1.2 to -0.3 eV for Ti, -1.1 to -0.3 eV for Cr, +0.3 to +0.4 eV for Fe and +0.2 to +0.9 eV for Co (at most 0.3%), and no other element was tested. A distance between such a line and another element's has that error too, and shifts between like compounds should be surer. On the molecules by which we chose the PAW files, r²SCAN's shifts differed on average from those of all-electron PySCF, whose whole core relaxes, by 0.18 eV for Si (7%; 6 molecules; 0.11 eV in the final-state part alone), 0.04 eV for N (1%; 8 molecules; 0.02 eV in the final-state part alone), 0.05 eV for C (1%; 10 molecules; 0.03 eV in the final-state part alone), 0.04 eV for Hf (2%; 3 molecules; 0.25 eV in the final-state part alone) and 0.03 eV for O (2%; 8 molecules; 0.05 eV in the final-state part alone). In tests on a few insulators and semiconductors, a line moved by 0.03 eV on average and 0.16 at most with the holes twice as far apart, at the same coverage (21 holes, in PBEsol); by 0.03 eV on average and 0.10 at most with a thicker slab (9 holes, in PBEsol); by 0.01 eV on average and 0.08 at most with a finer k-mesh (15 holes, in PBEsol); by 0.03 eV on average and 0.13 at most with a cutoff of 600 eV and exact projectors (9 holes, in r²SCAN). Between our thin slabs of one compound, the distance of the substrate's own lines from each other varies by up to about 0.4 eV (0.7 in SrTiO₃). No shift of a surface species from a free molecule was checked against measurements, and such a one also has the error of the face's vacuum level. The lines are for this coverage, and include the field of the species in the other cells. In three PBEsol tests outside metals, a quarter of the coverage moved a line by 0.14 to 0.37 eV, or 14 to 27% of the species' change to the vacuum level. A line also depends on its structure: bonds 0.02 Å shorter moved one molecule's Hf 4f by 0.22 eV.", "substrate": {"about": "Its own lines are of a hole on one atom near the clean slab's middle, which is only 4 Å under its outermost atoms, moved by their initial-state shifts to the mean of that element's atoms there.", "binding_energy_eV": {"Hf 4f7/2": {"r²SCAN": 21.57, "HSE06": 21.54, "PBEsol": 21.24}, "O 1s": {"r²SCAN": 535.48, "HSE06": 535.48, "PBEsol": 535.65}}, "standard_deviation_of_those_atoms'_levels_in_r²SCAN_eV": {"Hf": 0.1, "O": 0.33}, "electronic_permittivity_in_the_slab's_middle_in_r²SCAN": 4.5, "change_of_the_vacuum_level_from_the_clean_face's_in_r²SCAN_eV": -0.99}, "lines": [{"line": "Si 2p3/2", "atom": "Si1", "which_is": "Si in SiMe3(NHSiMe3), bonded to N and 3 C", "atoms_like_it_with_itself": 2, "bond_lengths_ang": {"N": [1.79], "C": [1.87, 1.87, 1.87]}, "height_over_the_clean_face's_outermost_heavy_atom_ang": 2.3, "binding_energy_eV": {"r²SCAN": 106.38, "HSE06": 106.42, "PBEsol": 106.32}, "shifts": [{"from": "free SiMe3(NHSiMe3)'s Si bonded to N and 3 C", "eV": {"r²SCAN": 0.49, "HSE06": 0.51, "PBEsol": 0.44}, "initial-state_part_in_r²SCAN_eV": 1.55, "final-state_part_in_r²SCAN_eV": -1.06}], "in_r²SCAN": {"bader_charge_without_and_with_the_hole_e": [2.85, 2.02], "species'_gain_of_bader_electrons_with_the_hole": 0.12, "correction_for_the_hole's_images_already_included_eV": 2.79}}, {"line": "N 1s", "atom": "N2", "which_is": "N in SiMe3(NHSiMe3), bonded to H and 2 Si, and to Hf of the surface", "atoms_like_it_with_itself": 1, "bond_lengths_ang": {"H": [1.03], "Si": [1.79, 1.8], "surface Hf": [2.51]}, "height_over_the_clean_face's_outermost_heavy_atom_ang": 1.4, "binding_energy_eV": {"r²SCAN": 403.73, "HSE06": 403.77, "PBEsol": 403.76}, "shifts": [{"from": "free SiMe3(NHSiMe3)'s N bonded to H and 2 Si", "eV": {"r²SCAN": 0.62, "HSE06": 0.66, "PBEsol": 0.57}, "initial-state_part_in_r²SCAN_eV": 1.96, "final-state_part_in_r²SCAN_eV": -1.34}], "in_r²SCAN": {"bader_charge_without_and_with_the_hole_e": [-1.97, -1.58], "species'_gain_of_bader_electrons_with_the_hole": 0.16, "correction_for_the_hole's_images_already_included_eV": 2.69}}, {"line": "C 1s", "atom": "C3", "which_is": "C in SiMe3(NHSiMe3), bonded to 3 H and Si", "atoms_like_it_with_itself": 6, "bond_lengths_ang": {"H": [1.09, 1.09, 1.09], "Si": [1.87]}, "height_over_the_clean_face's_outermost_heavy_atom_ang": 3.5, "binding_energy_eV": {"r²SCAN": 289.87, "HSE06": 289.9, "PBEsol": 289.88}, "shifts": [{"from": "free SiMe3(NHSiMe3)'s C bonded to 3 H and Si", "eV": {"r²SCAN": 0.28, "HSE06": 0.29, "PBEsol": 0.24}, "initial-state_part_in_r²SCAN_eV": 1.17, "final-state_part_in_r²SCAN_eV": -0.89}], "in_r²SCAN": {"bader_charge_without_and_with_the_hole_e": [-0.72, -1.36], "species'_gain_of_bader_electrons_with_the_hole": 0.1, "range_of_the_like_atoms'_initial-state_shifts_from_this_one_eV": [-0.15, 0.4], "correction_for_the_hole's_images_already_included_eV": 2.93}}, {"line": "Hf 4f7/2", "atom": "Hf4", "which_is": "surface Hf bonded to 6 O, and to N of the species", "atoms_like_it_with_itself": 1, "bond_lengths_ang": {"O": [2.09, 2.09, 2.11, 2.14, 2.22, 2.23], "species N": [2.51]}, "height_over_the_clean_face's_outermost_heavy_atom_ang": -1.1, "binding_energy_eV": {"r²SCAN": 21.73, "HSE06": 21.73, "PBEsol": 21.38}, "shifts": [{"from": "the substrate's own line", "eV": {"r²SCAN": 0.17, "HSE06": 0.19, "PBEsol": 0.14}, "initial-state_part_in_r²SCAN_eV": 0.16, "final-state_part_in_r²SCAN_eV": 0.01}], "in_r²SCAN": {"bader_charge_without_and_with_the_hole_e": [2.65, 2.77], "correction_for_the_hole's_images_already_included_eV": 2.37}}], "agreement_of_the_functionals": {"shifts_whose_sign_they_agree_on": 4, "shifts_whose_sign_they_disagree_on": 0, "their_mean_span": "0.06 eV, or 16% of the shifts' mean size"}, "clean_face's_top_atoms'_binding_energies_in_r²SCAN_eV": ["Hf bonded to 6 O, 1.4 Å deep: 21.67", "Hf bonded to 7 O, 1.4 Å deep: 21.33"], "structure": {"about": "In Å, with z along the outward normal. The atoms with lines are numbered, and the rest of the species and the slab's nearest atoms follow.", "cell_ang": [[11.87, 0.0, 0.0], [-4.945, 11.033, 0.0], [0.0, 0.0, 24.0]], "atoms": ["Si1 0.00 0.00 0.00", "N2 -0.91 1.22 -0.94", "C3 -2.99 0.80 1.19", "Hf4 -1.27 0.82 -3.39", "C -1.01 -1.56 0.14", "H -0.46 -2.41 -0.28", "H -1.26 -1.80 1.17", "H -1.95 -1.46 -0.41", "C 1.63 -0.36 -0.86", "H 1.52 -1.26 -1.48", "H 2.43 -0.57 -0.15", "H 1.95 0.53 -1.43", "C 0.52 0.67 1.67", "H -0.30 0.96 2.33", "H 1.18 1.52 1.55", "H 1.08 -0.11 2.19", "C -3.73 2.63 -0.94", "Si -2.23 2.02 0.00", "C -1.47 3.50 0.84", "H -3.58 3.65 -1.33", "H -4.56 2.72 -0.23", "H -4.10 1.91 -1.68", "H -3.59 0.07 0.63", "H -2.31 0.26 1.84", "H -3.69 1.36 1.82", "H -2.24 4.10 1.33", "H -0.98 4.14 0.10", "H -0.72 3.23 1.58", "H -0.27 1.99 -1.20", "O -1.21 0.49 -5.45", "O -2.48 -0.76 -2.76", "O 0.76 1.39 -3.52", "O -0.05 -0.94 -3.33", "O -1.78 2.95 -2.99", "O -5.38 0.22 -2.34", "O -3.29 1.28 -4.22", "O 0.24 -3.45 -2.33", "O 0.84 3.84 -2.33", "Hf -3.72 3.31 -3.77", "Hf 1.89 -0.40 -3.77", "O -5.67 2.74 -3.40", "O 3.82 -0.83 -2.95", "O -4.84 5.07 -3.41", "Hf -1.31 -2.61 -3.25", "O 2.30 -2.40 -4.28", "Hf -4.30 -0.63 -3.78", "O 3.10 1.17 -4.48", "Hf -6.90 1.07 -3.27", "O 3.80 2.96 -2.76", "Hf -2.93 1.36 -6.34", "Hf 1.96 3.06 -3.78", "Hf -0.64 4.77 -3.28", "O -2.52 4.89 -4.50"]}, "run_times": ["the ground state of a slab in VASP, in PBEsol and then r²SCAN and then HSE06, with its answer to a field (136 atoms): 3,189 s on 16 vCPUs (Intel Xeon).", "a core hole of a slab in VASP, in PBEsol and then r²SCAN and then HSE06, 4 runs (136 atoms): 2,190 to 2,296 s each on 16 vCPUs (AMD EPYC)."]}